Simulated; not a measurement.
{"formula": "Mo2Co3Si", "space_group": "P6_3/mmc", "property": "Bader charges", "method": {"name": "r²SCAN, with Bader's analysis of the density", "program": "our DFT code", "known_error": "In our tests on over 100 crystals, our DFT code's and VASP's mean charges of an element differed by 0.01 e in the median, and by about 0.3 e at most, in perchlorates, where our DFT code's match a calculation with all the electrons."}, "notes": ["A Bader charge is not an oxidation state: in a salt it's usually smaller, and in an alloy it also counts how the atoms share the space.", "Our own script averages the atoms' charges, and gives any maximum of the density on a bond between two like atoms of a non-metal or metalloid to those atoms.", "Electrons between the atoms, as in an electride, count as an atom's unless the density has a maximum there.", "The remaining notes are on the crystal's structure and ground state.", "r²SCAN puts the magnetic metals Cr, Fe and Co too low in energy beside many of their compounds, so one that has been made can seem unstable, most of all where that element is among its competing phases."], "caution": "The crystal's structure or ground state is in some doubt; see the notes after the results.", "values": {"mean_charges_e": {"Mo": 0.61, "Co": -0.44, "Si": 0.1}, "mean_basin_volumes_Å3": {"Mo": 13.7, "Co": 11.0, "Si": 11.1}}, "structure": {"cell": {"a": 4.729, "c": 7.378}, "sites": [["Mo", "4f", "1/3", "2/3", 0.0656], ["Co", "6h", 0.829, 0.658, 0.25], ["Si", "2a", 0, 0, 0]], "relaxed_in": "r²SCAN", "starting_structure": "a calculated one from the Materials Project"}, "ground_state": {"method": "r²SCAN", "program": "our DFT code", "energy_above_hull_meV_per_atom": 34, "magnetic_order": "ferrimagnetic", "kind_of_order_is_decided_in_this_method": false}, "notes_on_the_results": {"notes": ["The remaining notes are on the crystal's structure and ground state.", "The magnetic order is undecided, since the lowest states are too close to rank with confidence. DFT often gives a metal weak moments that the real one lacks, so this one's may not be real.", "In its magnetic order, a distortion strains the crystal by up to 0.5%, which is averaged out in the structure that is given."]}, "run_times": {"this_property": ["Our DFT code, r²SCAN single point with Bader charges (12 atoms, 847 k-points, spin-polarised): 80 s on 16 vCPUs (AMD EPYC)."]}}